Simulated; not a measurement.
{"formula": "GaP3O9", "space_group": "P2_1/c", "property": "band gap under pressure", "method": {"name": "r²SCAN, from cells of slightly less and more volume with the shape and atoms relaxed, at 0 K", "program": "dft", "known_error": "In our tests of r²SCAN on nine mostly stiff crystals without moments, the gap's dE/d ln V was on average 1.0 eV from the measured one and its dE/dP 7 meV per GPa, though a soft crystal's error per GPa can be many times that."}, "notes": ["The remaining notes are on the crystal's structure and ground state.", "The gap in r²SCAN is typically 20 to 30% too narrow, by our tests."], "caution": "Some of these results are doubtful; see the notes after them.", "values": {"gap_slope_with_pressure_meV_per_GPa": null, "gap_slope_with_log_volume_eV": null, "least_direct_gap_slope_with_log_volume_eV": null, "hydrostatic_bulk_modulus_GPa": 56.0}, "structure": {"cell": {"a": 6.204, "b": 15.243, "c": 8.303, "beta": 105.77}, "sites": [["Ga", "4e", 0.1179, 0.1377, 0.3779], ["P", "4e", 0.149, 0.0444, 0.7208], ["P", "4e", 0.2043, 0.1615, 0.0171], ["P", "4e", 0.413, 0.613, 0.207], ["O", "4e", 0.055, 0.0111, 0.34], ["O", "4e", 0.0635, 0.1535, 0.1356], ["O", "4e", 0.1609, 0.0748, 0.9057], ["O", "4e", 0.1745, 0.1221, 0.6188], ["O", "4e", 0.1801, 0.2385, 0.9052], ["O", "4e", 0.1967, 0.6599, 0.1425], ["O", "4e", 0.3702, 0.5142, 0.2545], ["O", "4e", 0.432, 0.1123, 0.4016], ["O", "4e", 0.4641, 0.1531, 0.1141]], "relaxed_in": "r²SCAN", "starting_structure": "a calculated one from the Materials Cloud three-dimensional crystals database, as copied in the data set Massive Atomic Diversity"}, "ground_state": {"method": "r²SCAN", "program": "dft", "energy_above_hull_meV_per_atom": 0, "band_gap_eV": 6.23, "magnetic_order": "none"}, "notes_on_the_results": {"notes": ["With 2% less and more volume (steps of 0.02 in ln V), and the shape and atoms relaxed, the pressure changes by +1.13 and −1.11 GPa, which is a bulk modulus of 56.0 GPa. Each 1% of volume changes a by 0.23%, b by 0.43% and c by 0.30%, and the angles too.", "The r²SCAN gap changes by +86 meV when squeezed and by −103 meV when stretched. Those make no single slope. The squeezed side alone gives a dE/d ln V of −4.28 eV and the stretched side −5.14, and neither counts as a result.", "The least direct gap changes by +86 meV when squeezed and by −102 meV when stretched. Those make no single slope. The squeezed side alone gives a dE/d ln V of −4.29 eV and the stretched side −5.12, and neither counts as a result."]}, "run_times": {"this_property": ["r²SCAN relaxation in a fixed cell, 7 runs (52 atoms, 60 k-points): from 35 s (2 steps) to 98 s (6 steps) on 16 vCPUs (AMD EPYC), summing to 9.3 min.", "r²SCAN single point with band energies, 3 runs (52 atoms, 12 k-points, bands at 47 k-points): 33 to 57 s each on 16 vCPUs (AMD EPYC), summing to 2.1 min.", "Together these used 3.1 vCPU-hours."]}}